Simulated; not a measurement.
{"formula": "SrSnO3", "space_group": "Pnma", "property": "point defect", "of": {"defect": "Sb on Sn's site"}, "method": {"name": "r²SCAN supercell at one k-point, searched from several starting structures in PBEsol, relaxed in VASP, given its energies by single points in our DFT code, corrected for its size, and set against HSE06's band edges", "program": "VASP 6.6.1 for the supercells' structures, with our DFT code for their energies, our DFT code for the band edges and the permittivity, and pydefect 0.10.1 for the correction", "known_error": "Twenty donors' levels were 0.15 eV from measured ones on average, but the seven deeper than 0.1 eV were 0.4 off and the worst 1.4; formation energies were 0.5 eV off for Schottky and Frenkel pairs, nearly all in halides, and a like calculation of neutral oxygen vacancies was 0.8 eV off. All those tests but the oxygen vacancies' had VASP's energies for the supercells, and not our DFT code's. The cells weren't relaxed again in our DFT code, which would usually change the energies only slightly."}, "notes": ["Charges from +1 to −1 were calculated, in a supercell of 80 atoms whose images lie 11.4 Å apart. There, at one mean-value k-point, away from Γ, VASP relaxed seven defect structures with PBEsol, and then, with r²SCAN, the best at each charge that the defect held. A relaxation stops, often at its first step in the second functional, once it is predicted to gain under 4 meV more in the first or 8 meV in the second, and that gain is counted. One that runs out of steps may have up to 50 meV left. The size correction (after Kumagai and Oba) uses a static permittivity of 14.5 to 17.0 by axis.", "The remaining notes are on the crystal's structure and ground state.", "The gap in r²SCAN is typically 20 to 30% too narrow, by our tests."], "caution": "Some of these results are doubtful; see the notes after them.", "values": {"host_band_gap_eV": 3.53, "stable_charges": [1, 0], "further_charges_may_be_stable": true, "transition_levels": [{"charges": "+1/0", "above_valence_band_eV": 3.51, "below_conduction_band_eV": 0.02, "kind": "shallow donor"}], "formation_energy_with_fermi_level_at_valence_band_top_eV": {"+1": -2.85, "0": 0.67}, "formation_energy_with_fermi_level_in_mid_gap_eV": -1.08, "growth_for_these_energies": {"favours_the_defect": "most", "chemical_potentials_from_elements_at_0_K_eV": {"Sb": -0.06, "Sn": -0.84}, "in_equilibrium_with": ["solid Sr₂Sb₂O₅ (structure by analogy)", "solid Sr₂Sb₂O₇ from the Materials Project"]}}, "structure": {"cell": {"a": 5.73, "b": 8.087, "c": 5.721}, "sites": [["Sr", "4c", 0.0268, 0.25, 0.4944], ["Sn", "4a", 0, 0, 0], ["O", "4c", 0.4865, 0.25, 0.5673], ["O", "8d", 0.2178, 0.5354, 0.7174]], "relaxed_in": "r²SCAN", "starting_structure": "a measured one from the Crystallography Open Database"}, "ground_state": {"method": "r²SCAN", "program": "our DFT code", "energy_above_hull_meV_per_atom": 0, "magnetic_order": "none"}, "notes_on_the_results": {"notes": ["Aligned by the mean electrostatic potential, HSE06's valence-band top lies 0.82 eV below r²SCAN's, and its conduction-band bottom 0.07 eV above r²SCAN's, whose gap is 2.65 eV with the supercell's settings. These values leave out spin–orbit coupling, which hardly changes the ground state's gap. Unless it is said below, a deep level stays put while those edges move, so its depth changes by that edge's shift.", "The formation energies and levels are from single points in our DFT code with r²SCAN, at the same k-point, on the structures that VASP relaxed: the perfect cell's and the defect's at charges of +1 and −1. The elements' energies are our DFT code's too, as the chemical potentials are. The structures, the spins, the orbitals that decide which states count and the band masses are VASP's. So are r²SCAN's own gap and band edges above.", "The level (+1/0) is shallow: no deeper state of its electron was found by a search that began in PBEsol, and a hydrogen-like model with a calculated band mass of 0.36 free-electron masses binds it by roughly 0.02 eV.", "At a charge of +1, it has 6 O at 2.00 Å, where Sn had 6 O at 2.06 Å.", "At a charge of −1 the extra electrons spread widely from each of the search's usual starting structures that settled in PBEsol, whose conduction band lies too low. So three distorted starting structures were relaxed again at a k-point where that band lies 0.76 eV higher. The lowest structure that kept those electrons localised wasn't the best at that charge back at the usual k-point. A DX centre isn't ruled out.", "With the Fermi level at the valence-band top, the formation energy is 5.08 eV at a charge of −1. By these runs that charge is never stable, and in a larger cell the defect may not keep it.", "O₂ is taken as no richer than at 1000 K and 1 bar, and all else is at 0 K. With the Fermi level less than 2.85 eV above the valence-band top its energy is below zero, so it would form until it had pushed the Fermi level back.", "Only the nearest neighbours are listed, so longer bonds may be left out. HSE06 often makes so wide a gap too narrow, by a few tenths of an eV or, in the widest, by over 2 eV, so levels may lie further from one edge or both than is given, and one just inside the true gap may be missed. The edges' error also passes into the formation energies of charged states, and of those with a shallow or localised carrier."]}, "run_times": {"this_property": ["Our DFT code, r²SCAN single point, 4 runs: from 25 s (20 atoms, 36 k-points) to 30 s (80 atoms, 1 k-point, charged cell) on 4 vCPUs (Intel Xeon), summing to 1.8 min.", "Our DFT code, HSE06 single point (20 atoms, 32 k-points): 49 s on 16 vCPUs (AMD EPYC).", "Our DFT code, r²SCAN single point with band energies (20 atoms, 64 k-points, bands at 4 k-points): 11 s on 16 vCPUs (AMD EPYC).", "Our DFT code, r²SCAN DFPT Γ-point phonons, permittivity and Born charges with their ground state (20 atoms, 72 k-points, further k-points of its own for the field's response): 73 s on 16 vCPUs (Intel Xeon).", "pydefect, finite-size charge corrections, 10 runs: 2 to 3 s each on 4 vCPUs, summing to 21 s.", "Its runs, timed or not, include those on the perfect crystal, and any on an element, but not those behind its hull of competing phases."]}}